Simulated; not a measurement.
{"material": "amorphous Al₀.₉Tm₀.₁O₁.₅ on GaN", "family": "amorphous insulators on GaN and silicon carbide", "design": {"channel": "GaN", "host": "Al", "guest": "Tm", "share": 0.1, "nitrogen": 0}, "what": "one periodic stack of amorphous Al₀.₉Tm₀.₁O₁.₅ and GaN(0001), with two interfaces", "formula": "Al45Ga120Tm5H18N120O84", "method": "Quenched from the melt with the learned potential PET-MAD, and partly relaxed in r²SCAN (our DFT code) with the channel's inner planes held. The barriers use this stack's line-up, HSE06 edges for the channel, and dielectric-dependent PBE0 edges for the vibrating glass. The channel is two mirrored halves, whose backs are capped with hydrogen and face each other across a gap.", "check_against_measurements": {"summary": "Barriers for holes were compared with 18 photoemission values from three groups, mostly of simple oxides on GaN. A change of insulator within one group's values was 0.63 eV off, against 1.03 eV for predicting no change, but among the metal oxides alone it was hardly better than predicting no change. Barriers for electrons failed the same check (1.6 eV off, no better than no change), and oxynitrides, the interface's own dipole and the other properties are unchecked.", "properties": {"barrier for holes": {"bar": "missed, with an error in a change of 0.63 eV, where 0.5 was allowed and predicting no change gives 1.03", "least_change_taken_as_resolved": "0.65 eV"}}, "failed": {"barrier for electrons": "an error in a change of 1.63 eV, against a bar of 0.50 and 1.60 for predicting no change"}}, "known_limit": "Against 12 measured cases on GaN and SiC, ten of this method's conduction edges were within about 0.8 eV, as often high as low. MgO's was about 3 eV too low, and that of an oxide of Al and Ti 1.5 eV too high. So a change in the barrier for electrons between insulators was no better than predicting none. Where our DFT code holds a lanthanide's 4f shell in the core, it uses pslibrary's PAW files with an added f projector. That projector was set by agreement with VASP, so a repeat in VASP isn't wholly independent.", "caveats": ["The learned potential treated Tm as Lu. DFT has Tm with its 4f shell in the core, so the edges leave out any 4f levels.", "By our own rule, a cell is partly crystallised if its cations' strongest Bragg peak is over half a perfect crystal's. Glassy ones have 0.15 to 0.4 of it, and some lie between.", "The hybrid's gaps of these glasses can miss those of real films by about 2 eV either way. Silica's is 9.9 eV against a measured 8.9 (Afanas'ev and Stesmans, 2000), and MgO's barriers on GaN are 2.3 eV for holes and 0.1 for electrons, against a measured 1.2 and 2.8 (Supardan and colleagues, 2019)."], "against_photoemission": "This very pair wasn't compared. In the check's Al₂O₃ on GaN, the insulator's conduction edge over the channel's valence edge is 0.13 eV above the median of 3 series of measurements (whose values span 0.8 eV), and the barrier for holes is within 0.1 eV of the median of 2 series of measurements (whose values span 0.8 eV). This design may miss by another amount.", "quench_ps": 13.8, "partly_crystallised": false, "strongest_bragg_peak_of_the_cations": 0.313, "barriers_ev": {"electrons": 2.163, "holes": 1.657}, "r2scan_gap_at_one_k_point_ev": 1.962, "largest_force_left_ev_angstrom": 0.076, "structure_from_learned_potential": {"lattice_angstrom": [[9.567, 5.524, 0.0], [-9.567, 5.524, 0.0], [0.0, 0.0, 45.49]], "sites_fractional": [["Ga", 0.0109, 0.5072, 0.6149], ["Ga", 0.1767, 0.838, 0.6164], ["Ga", 0.9969, 0.0001, 0.6166], ["Ga", 0.1617, 0.3275, 0.6162], ["Ga", 0.3404, 0.6642, 0.6157], ["Ga", 0.3313, 0.1658, 0.6155], ["Ga", 0.5035, 0.4961, 0.6172], ["Ga", 0.6682, 0.8271, 0.6192], ["Ga", 0.5033, 0.0041, 0.616], ["Ga", 0.6748, 0.3402, 0.6136], ["Ga", 0.8384, 0.6688, 0.6175], ["Ga", 0.8344, 0.1692, 0.6163], ["N", 0.1765, 0.6715, 0.6017], ["N", 0.3383, 0.0043, 0.6017], ["N", 0.1652, 0.1635, 0.6017], ["N", 0.3346, 0.4935, 0.6032], ["N", 0.5056, 0.836, 0.6041], ["N", 0.5023, 0.3304, 0.6026], ["N", 0.6689, 0.6629, 0.6027], ["N", 0.8282, 0.9988, 0.6026], ["N", 0.6698, 0.1705, 0.602], ["N", 0.8417, 0.5045, 0.6019], ["N", 0.0063, 0.8357, 0.6037], ["N", 0.0012, 0.3362, 0.6023], ["Ga", 0.1682, 0.6678, 0.5592], ["Ga", 0.3338, 0.0005, 0.5592], ["Ga", 0.1661, 0.1658, 0.5593], ["Ga", 0.3334, 0.4987, 0.5599], ["Ga", 0.5016, 0.834, 0.5603], ["Ga", 0.4998, 0.333, 0.5594], ["Ga", 0.667, 0.6665, 0.56], ["Ga", 0.832, 0.9993, 0.5599], ["Ga", 0.6673, 0.1668, 0.5592], ["Ga", 0.8348, 0.5014, 0.5591], ["Ga", 0.001, 0.8338, 0.5602], ["Ga", 0.0001, 0.3335, 0.5594], ["N", 0.0, 0.5, 0.5456], ["N", 0.1667, 0.8333, 0.5456], ["N", 0.0, 0.0, 0.5456], ["N", 0.1667, 0.3333, 0.5456], ["N", 0.3333, 0.6667, 0.5456], ["N", 0.3333, 0.1667, 0.5456], ["N", 0.5, 0.5, 0.5456], ["N", 0.6667, 0.8333, 0.5456], ["N", 0.5, 0.0, 0.5456], ["N", 0.6667, 0.3333, 0.5456], ["N", 0.8333, 0.6667, 0.5456], ["N", 0.8333, 0.1667, 0.5456], ["Ga", 0.0, 0.5, 0.5026], ["Ga", 0.1667, 0.8333, 0.5026], ["Ga", 0.0, 0.0, 0.5026], ["Ga", 0.1667, 0.3333, 0.5026], ["Ga", 0.3333, 0.6667, 0.5026], ["Ga", 0.3333, 0.1667, 0.5026], ["Ga", 0.5, 0.5, 0.5026], ["Ga", 0.6667, 0.8333, 0.5026], ["Ga", 0.5, 0.0, 0.5026], ["Ga", 0.6667, 0.3333, 0.5026], ["Ga", 0.8333, 0.6667, 0.5026], ["Ga", 0.8333, 0.1667, 0.5026], ["N", 0.1667, 0.6667, 0.4885], ["N", 0.3333, 1.0, 0.4885], ["N", 0.1667, 0.1667, 0.4885], ["N", 0.3333, 0.5, 0.4885], ["N", 0.5, 0.8333, 0.4885], ["N", 0.5, 0.3333, 0.4885], ["N", 0.6667, 0.6667, 0.4885], ["N", 0.8333, 1.0, 0.4885], ["N", 0.6667, 0.1667, 0.4885], ["N", 0.8333, 0.5, 0.4885], ["N", 0.0, 0.8333, 0.4885], ["N", 1.0, 0.3333, 0.4885], ["Ga", 0.1667, 0.6667, 0.4455], ["Ga", 0.3333, 1.0, 0.4455], ["Ga", 0.1667, 0.1667, 0.4455], ["Ga", 0.3333, 0.5, 0.4455], ["Ga", 0.5, 0.8333, 0.4455], ["Ga", 0.5, 0.3333, 0.4455], ["Ga", 0.6667, 0.6667, 0.4455], ["Ga", 0.8333, 1.0, 0.4455], ["Ga", 0.6667, 0.1667, 0.4455], ["Ga", 0.8333, 0.5, 0.4455], ["Ga", 0.0, 0.8333, 0.4455], ["Ga", 1.0, 0.3333, 0.4455], ["N", 0.0, 0.5, 0.4314], ["N", 0.1667, 0.8333, 0.4314], ["N", 0.0, 0.0, 0.4314], ["N", 0.1667, 0.3333, 0.4314], ["N", 0.3333, 0.6667, 0.4314], ["N", 0.3333, 0.1667, 0.4314], ["N", 0.5, 0.5, 0.4314], ["N", 0.6667, 0.8333, 0.4314], ["N", 0.5, 0.0, 0.4314], ["N", 0.6667, 0.3333, 0.4314], ["N", 0.8333, 0.6667, 0.4314], ["N", 0.8333, 0.1667, 0.4314], ["Ga", 0.0, 0.5, 0.3884], ["Ga", 0.1667, 0.8333, 0.3884], ["Ga", 0.0, 0.0, 0.3884], ["Ga", 0.1667, 0.3333, 0.3884], ["Ga", 0.3333, 0.6667, 0.3884], ["Ga", 0.3333, 0.1667, 0.3884], ["Ga", 0.5, 0.5, 0.3884], ["Ga", 0.6667, 0.8333, 0.3884], ["Ga", 0.5, 0.0, 0.3884], ["Ga", 0.6667, 0.3333, 0.3884], ["Ga", 0.8333, 0.6667, 0.3884], ["Ga", 0.8333, 0.1667, 0.3884], ["N", 0.1667, 0.6667, 0.3743], ["N", 0.3333, 1.0, 0.3743], ["N", 0.1667, 0.1667, 0.3743], ["N", 0.3333, 0.5, 0.3743], ["N", 0.5, 0.8333, 0.3743], ["N", 0.5, 0.3333, 0.3743], ["N", 0.6667, 0.6667, 0.3743], ["N", 0.8333, 1.0, 0.3743], ["N", 0.6667, 0.1667, 0.3743], ["N", 0.8333, 0.5, 0.3743], ["N", 0.0, 0.8333, 0.3743], ["N", 1.0, 0.3333, 0.3743], ["H", 0.3333, 1.0, 0.3519], ["H", 0.1667, 0.1667, 0.3519], ["H", 0.3333, 0.5, 0.3519], ["H", 0.5, 0.8333, 0.3519], ["H", 0.6667, 0.6667, 0.3519], ["H", 0.6667, 0.1667, 0.3519], ["H", 0.8333, 0.5, 0.3519], ["H", 0.0, 0.8333, 0.3519], ["H", 1.0, 0.3333, 0.3519], ["Ga", 0.9982, 0.5045, 0.9985], ["Ga", 0.1703, 0.8365, 0.9991], ["Ga", 0.0028, 0.9997, 0.0012], ["Ga", 0.1671, 0.3384, 0.999], ["Ga", 0.3338, 0.6691, 0.0051], ["Ga", 0.335, 0.1692, 0.9981], ["Ga", 0.5003, 0.4993, 0.0011], ["Ga", 0.6682, 0.8312, 0.0023], ["Ga", 0.4975, 0.0034, 0.9987], ["Ga", 0.6748, 0.34, 0.9967], ["Ga", 0.8387, 0.6689, 0.0008], ["Ga", 0.8255, 0.1604, 0.9964], ["N", 0.1643, 0.6691, 0.0149], ["N", 0.3339, 0.0042, 0.0138], ["N", 0.1682, 0.1712, 0.0127], ["N", 0.3326, 0.4982, 0.0158], ["N", 0.5043, 0.8398, 0.0145], ["N", 0.5036, 0.3327, 0.0128], ["N", 0.6683, 0.6645, 0.0146], ["N", 0.8351, 0.0028, 0.0135], ["N", 0.6677, 0.1682, 0.0122], ["N", 0.8361, 0.5025, 0.015], ["N", 0.0043, 0.8364, 0.0151], ["N", 0.9944, 0.3302, 0.0108], ["Ga", 0.1648, 0.667, 0.0574], ["Ga", 0.3333, 0.0006, 0.0566], ["Ga", 0.1677, 0.1677, 0.0565], ["Ga", 0.3332, 0.4987, 0.0579], ["Ga", 0.5012, 0.8355, 0.0575], ["Ga", 0.5011, 0.3326, 0.0562], ["Ga", 0.6672, 0.6658, 0.0574], ["Ga", 0.8341, 0.0015, 0.0569], ["Ga", 0.6673, 0.1675, 0.0558], ["Ga", 0.8335, 0.4999, 0.057], ["Ga", 0.0008, 0.8334, 0.0573], ["Ga", 0.9988, 0.3328, 0.0557], ["N", 0.0, 0.5, 0.0712], ["N", 0.1667, 0.8333, 0.0712], ["N", 0.0, 0.0, 0.0712], ["N", 0.1667, 0.3333, 0.0712], ["N", 0.3333, 0.6667, 0.0712], ["N", 0.3333, 0.1667, 0.0712], ["N", 0.5, 0.5, 0.0712], ["N", 0.6667, 0.8333, 0.0712], ["N", 0.5, 0.0, 0.0712], ["N", 0.6667, 0.3333, 0.0712], ["N", 0.8333, 0.6667, 0.0712], ["N", 0.8333, 0.1667, 0.0712], ["Ga", 0.0, 0.5, 0.1142], ["Ga", 0.1667, 0.8333, 0.1142], ["Ga", 0.0, 0.0, 0.1142], ["Ga", 0.1667, 0.3333, 0.1142], ["Ga", 0.3333, 0.6667, 0.1142], ["Ga", 0.3333, 0.1667, 0.1142], ["Ga", 0.5, 0.5, 0.1142], ["Ga", 0.6667, 0.8333, 0.1142], ["Ga", 0.5, 0.0, 0.1142], ["Ga", 0.6667, 0.3333, 0.1142], ["Ga", 0.8333, 0.6667, 0.1142], ["Ga", 0.8333, 0.1667, 0.1142], ["N", 0.1667, 0.6667, 0.1283], ["N", 0.3333, 1.0, 0.1283], ["N", 0.1667, 0.1667, 0.1283], ["N", 0.3333, 0.5, 0.1283], ["N", 0.5, 0.8333, 0.1283], ["N", 0.5, 0.3333, 0.1283], ["N", 0.6667, 0.6667, 0.1283], ["N", 0.8333, 1.0, 0.1283], ["N", 0.6667, 0.1667, 0.1283], ["N", 0.8333, 0.5, 0.1283], ["N", 0.0, 0.8333, 0.1283], ["N", 1.0, 0.3333, 0.1283], ["Ga", 0.1667, 0.6667, 0.1713], ["Ga", 0.3333, 1.0, 0.1713], ["Ga", 0.1667, 0.1667, 0.1713], ["Ga", 0.3333, 0.5, 0.1713], ["Ga", 0.5, 0.8333, 0.1713], ["Ga", 0.5, 0.3333, 0.1713], ["Ga", 0.6667, 0.6667, 0.1713], ["Ga", 0.8333, 1.0, 0.1713], ["Ga", 0.6667, 0.1667, 0.1713], ["Ga", 0.8333, 0.5, 0.1713], ["Ga", 0.0, 0.8333, 0.1713], ["Ga", 1.0, 0.3333, 0.1713], ["N", 0.0, 0.5, 0.1853], ["N", 0.1667, 0.8333, 0.1853], ["N", 0.0, 0.0, 0.1853], ["N", 0.1667, 0.3333, 0.1853], ["N", 0.3333, 0.6667, 0.1853], ["N", 0.3333, 0.1667, 0.1853], ["N", 0.5, 0.5, 0.1853], ["N", 0.6667, 0.8333, 0.1853], ["N", 0.5, 0.0, 0.1853], ["N", 0.6667, 0.3333, 0.1853], ["N", 0.8333, 0.6667, 0.1853], ["N", 0.8333, 0.1667, 0.1853], ["Ga", 0.0, 0.5, 0.2284], ["Ga", 0.1667, 0.8333, 0.2284], ["Ga", 0.0, 0.0, 0.2284], ["Ga", 0.1667, 0.3333, 0.2284], ["Ga", 0.3333, 0.6667, 0.2284], ["Ga", 0.3333, 0.1667, 0.2284], ["Ga", 0.5, 0.5, 0.2284], ["Ga", 0.6667, 0.8333, 0.2284], ["Ga", 0.5, 0.0, 0.2284], ["Ga", 0.6667, 0.3333, 0.2284], ["Ga", 0.8333, 0.6667, 0.2284], ["Ga", 0.8333, 0.1667, 0.2284], ["N", 0.1667, 0.6667, 0.2424], ["N", 0.3333, 1.0, 0.2424], ["N", 0.1667, 0.1667, 0.2424], ["N", 0.3333, 0.5, 0.2424], ["N", 0.5, 0.8333, 0.2424], ["N", 0.5, 0.3333, 0.2424], ["N", 0.6667, 0.6667, 0.2424], ["N", 0.8333, 1.0, 0.2424], ["N", 0.6667, 0.1667, 0.2424], ["N", 0.8333, 0.5, 0.2424], ["N", 0.0, 0.8333, 0.2424], ["N", 1.0, 0.3333, 0.2424], ["H", 0.3333, 1.0, 0.2649], ["H", 0.1667, 0.1667, 0.2649], ["H", 0.3333, 0.5, 0.2649], ["H", 0.5, 0.8333, 0.2649], ["H", 0.6667, 0.6667, 0.2649], ["H", 0.6667, 0.1667, 0.2649], ["H", 0.8333, 0.5, 0.2649], ["H", 0.0, 0.8333, 0.2649], ["H", 1.0, 0.3333, 0.2649], ["Tm", 0.3328, 0.037, 0.9264], ["Al", 0.1634, 0.3414, 0.7278], ["O", 0.0086, 0.2472, 0.8101], ["Tm", 0.4651, 0.6067, 0.6884], ["O", 0.7459, 0.7549, 0.7537], ["O", 0.8231, 0.1912, 0.6569], ["Al", 0.0355, 0.3751, 0.7853], ["Al", 0.6455, 0.9784, 0.7144], ["O", 0.918, 0.0542, 0.8535], ["O", 0.8832, 0.6803, 0.9616], ["O", 0.4769, 0.7598, 0.7789], ["O", 0.3163, 0.0676, 0.8009], ["O", 0.2432, 0.8526, 0.6554], ["Tm", 0.3992, 0.056, 0.8439], ["Al", 0.3756, 0.416, 0.8241], ["O", 0.3285, 0.6629, 0.9657], ["Al", 0.5378, 0.1657, 0.7297], ["Al", 0.0203, 0.8406, 0.943], ["O", 0.6806, 0.8152, 0.9616], ["O", 0.2856, 0.8653, 0.89], ["O", 0.8697, 0.4717, 0.7082], ["Al", 0.8489, 0.5232, 0.9386], ["Al", 0.7923, 0.655, 0.7285], ["O", 0.253, 0.8389, 0.762], ["O", 0.3262, 0.1922, 0.9568], ["O", 0.7108, 0.1845, 0.711], ["O", 0.0495, 0.5302, 0.8002], ["O", 0.3409, 0.1311, 0.88], ["O", 0.1893, 0.3724, 0.9566], ["O", 0.2156, 0.2595, 0.7525], ["O", 0.7959, 0.9992, 0.6949], ["O", 0.3802, 0.3688, 0.9069], ["O", 0.4902, 0.4537, 0.6573], ["O", 0.9438, 0.988, 0.655], ["Al", 0.565, 0.686, 0.8614], ["O", 0.6271, 0.8202, 0.835], ["Al", 0.8825, 0.5307, 0.6722], ["O", 0.5166, 0.0582, 0.6558], ["O", 0.6496, 0.5423, 0.7061], ["O", 0.4759, 0.4944, 0.9606], ["Al", 0.9522, 0.1485, 0.6789], ["O", 0.4037, 0.6946, 0.8647], ["Al", 0.8275, 0.955, 0.9447], ["O", 0.3341, 0.6441, 0.6561], ["Al", 0.8808, 0.3309, 0.7234], ["O", 0.1157, 0.9554, 0.9112], ["O", 0.5718, 0.2412, 0.821], ["Tm", 0.4963, 0.6801, 0.9393], ["Al", 0.3365, 0.5795, 0.7718], ["O", 0.5251, 0.8699, 0.9163], ["O", 0.3098, 0.5211, 0.8085], ["O", 0.2402, 0.7008, 0.707], ["O", 0.6551, 0.7693, 0.6585], ["O", 0.066, 0.6425, 0.8644], ["Al", 0.7841, 0.7049, 0.9013], ["O", 0.098, 0.1778, 0.889], ["O", 0.8484, 0.8926, 0.9096], ["Al", 0.1854, 0.9205, 0.7824], ["Al", 0.9034, 0.8128, 0.7751], ["Al", 0.7971, 0.9633, 0.8264], ["O", 0.0358, 0.8792, 0.8596], ["O", 0.2972, 0.3916, 0.6994], ["Al", 0.8984, 0.7575, 0.8354], ["O", 0.9068, 0.814, 0.7066], ["O", 0.2415, 0.2787, 0.8437], ["Al", 0.1809, 0.5337, 0.9466], ["Al", 0.0769, 0.9663, 0.7183], ["O", 0.1648, 0.4663, 0.7555], ["Al", 0.3327, 0.3468, 0.945], ["Al", 0.0577, 0.2411, 0.8478], ["Al", 0.7131, 0.3114, 0.8927], ["O", 0.811, 0.3445, 0.8568], ["O", 0.7305, 0.3716, 0.9591], ["Al", 0.5855, 0.4043, 0.6807], ["O", 0.8843, 0.6404, 0.7599], ["Al", 0.2299, 0.2392, 0.677], ["O", 0.0884, 0.4119, 0.86], ["Al", 0.6726, 0.1987, 0.6722], ["Al", 0.5534, 0.4724, 0.8917], ["Al", 0.0984, 0.7992, 0.886], ["Al", 0.3926, 0.3643, 0.7571], ["Al", 0.2099, 0.6853, 0.6703], ["O", 0.5861, 0.1502, 0.7671], ["O", 0.7125, 0.3722, 0.6577], ["O", 0.3813, 0.8659, 0.8261], ["O", 0.4722, 0.9853, 0.7156], ["Al", 0.6144, 0.0403, 0.9334], ["O", 0.5561, 0.7883, 0.7154], ["O", 0.8797, 0.4272, 0.9081], ["O", 0.7807, 0.0866, 0.9519], ["O", 0.3008, 0.1451, 0.657], ["Al", 0.947, 0.6035, 0.7932], ["O", 0.4883, 0.0264, 0.9587], ["Al", 0.9999, 0.9946, 0.8848], ["O", 0.0617, 0.9382, 0.7573], ["O", 0.9531, 0.708, 0.9112], ["Al", 0.4787, 0.2158, 0.7874], ["O", 0.8576, 0.8597, 0.8085], ["O", 0.4673, 0.2605, 0.7479], ["O", 0.5868, 0.6539, 0.8992], ["O", 0.8475, 0.6557, 0.6574], ["O", 0.4974, 0.5065, 0.8522], ["O", 0.1137, 0.2654, 0.6545], ["O", 0.0385, 0.5554, 0.6558], ["O", 0.8141, 0.5604, 0.8205], ["Al", 0.8164, 0.8594, 0.6784], ["Tm", 0.2203, 0.6191, 0.8382], ["Al", 0.3535, 0.0296, 0.6754], ["O", 0.4445, 0.5442, 0.7489], ["Al", 0.3681, 0.7656, 0.8961], ["O", 0.6104, 0.3688, 0.8727], ["O", 0.7033, 0.5301, 0.916], ["O", 0.5169, 0.227, 0.693], ["O", 0.0248, 0.5258, 0.9577], ["O", 0.0348, 0.7859, 0.8032], ["Al", 0.7269, 0.1236, 0.7744], ["Al", 0.526, 0.8656, 0.812], ["Al", 0.6066, 0.787, 0.7522], ["O", 0.6982, 0.9825, 0.7514], ["O", 0.4431, 0.364, 0.7945], ["O", 0.7655, 0.7096, 0.8622], ["O", 0.0027, 0.2907, 0.7082], ["O", 0.8756, 0.2897, 0.7621], ["O", 0.9791, 0.9698, 0.9606], ["O", 0.6041, 0.1449, 0.9055], ["Al", 0.7009, 0.3943, 0.8388], ["O", 0.0929, 0.1154, 0.7001], ["O", 0.2675, 0.6035, 0.9137], ["Al", 0.294, 0.8541, 0.7259], ["Al", 0.2714, 0.2411, 0.8804], ["Al", 0.9726, 0.462, 0.8744], ["O", 0.6963, 0.0293, 0.8073], ["O", 0.1796, 0.8716, 0.959], ["O", 0.233, 0.964, 0.7072]]}, "structure_after_r2scan": {"lattice_angstrom": [[9.567, 5.524, 0.0], [-9.567, 5.524, 0.0], [0.0, 0.0, 45.49]], "sites_fractional": [["Ga", 0.0087, 0.5059, 0.6151], ["Ga", 0.1752, 0.8372, 0.6169], ["Ga", 0.9951, 0.9991, 0.6173], ["Ga", 0.1598, 0.3263, 0.6168], ["Ga", 0.338, 0.6635, 0.6164], ["Ga", 0.3291, 0.1639, 0.6163], ["Ga", 0.5017, 0.4948, 0.6172], ["Ga", 0.6663, 0.8257, 0.6194], ["Ga", 0.5015, 0.0034, 0.6161], ["Ga", 0.6728, 0.3388, 0.6138], ["Ga", 0.8368, 0.6673, 0.6179], ["Ga", 0.8327, 0.168, 0.6166], ["N", 0.1746, 0.6706, 0.6019], ["N", 0.3363, 0.0032, 0.6019], ["N", 0.1637, 0.1626, 0.602], ["N", 0.3329, 0.4932, 0.6035], ["N", 0.5036, 0.8347, 0.6043], ["N", 0.5003, 0.3288, 0.6028], ["N", 0.6677, 0.662, 0.6029], ["N", 0.8269, 0.9979, 0.6028], ["N", 0.6686, 0.1698, 0.602], ["N", 0.8399, 0.5033, 0.6019], ["N", 0.0047, 0.8349, 0.6041], ["N", 0.9998, 0.3352, 0.6025], ["Ga", 0.1681, 0.6678, 0.5594], ["Ga", 0.3336, 0.0005, 0.5594], ["Ga", 0.1659, 0.1657, 0.5596], ["Ga", 0.3331, 0.4986, 0.5601], ["Ga", 0.5014, 0.8338, 0.5605], ["Ga", 0.4994, 0.3326, 0.5596], ["Ga", 0.6671, 0.6664, 0.5601], ["Ga", 0.8318, 0.9992, 0.5601], ["Ga", 0.6672, 0.1668, 0.5593], ["Ga", 0.8347, 0.5014, 0.5592], ["Ga", 0.0008, 0.8338, 0.5605], ["Ga", 1.0, 0.3334, 0.5596], ["N", 0.0, 0.5, 0.5456], ["N", 0.1667, 0.8333, 0.5456], ["N", 0.0, 0.0, 0.5456], ["N", 0.1667, 0.3333, 0.5456], ["N", 0.3333, 0.6667, 0.5456], ["N", 0.3333, 0.1667, 0.5456], ["N", 0.5, 0.5, 0.5456], ["N", 0.6667, 0.8333, 0.5456], ["N", 0.5, 0.0, 0.5456], ["N", 0.6667, 0.3333, 0.5456], ["N", 0.8333, 0.6667, 0.5456], ["N", 0.8333, 0.1667, 0.5456], ["Ga", 0.0, 0.5, 0.5026], ["Ga", 0.1667, 0.8333, 0.5026], ["Ga", 0.0, 0.0, 0.5026], ["Ga", 0.1667, 0.3333, 0.5026], ["Ga", 0.3333, 0.6667, 0.5026], ["Ga", 0.3333, 0.1667, 0.5026], ["Ga", 0.5, 0.5, 0.5026], ["Ga", 0.6667, 0.8333, 0.5026], ["Ga", 0.5, 0.0, 0.5026], ["Ga", 0.6667, 0.3333, 0.5026], ["Ga", 0.8333, 0.6667, 0.5026], ["Ga", 0.8333, 0.1667, 0.5026], ["N", 0.1667, 0.6667, 0.4885], ["N", 0.3333, 1.0, 0.4885], ["N", 0.1667, 0.1667, 0.4885], ["N", 0.3333, 0.5, 0.4885], ["N", 0.5, 0.8333, 0.4885], ["N", 0.5, 0.3333, 0.4885], ["N", 0.6667, 0.6667, 0.4885], ["N", 0.8333, 1.0, 0.4885], ["N", 0.6667, 0.1667, 0.4885], ["N", 0.8333, 0.5, 0.4885], ["N", 0.0, 0.8333, 0.4885], ["N", 1.0, 0.3333, 0.4885], ["Ga", 0.1667, 0.6667, 0.4455], ["Ga", 0.3333, 1.0, 0.4455], ["Ga", 0.1667, 0.1667, 0.4455], ["Ga", 0.3333, 0.5, 0.4455], ["Ga", 0.5, 0.8333, 0.4455], ["Ga", 0.5, 0.3333, 0.4455], ["Ga", 0.6667, 0.6667, 0.4455], ["Ga", 0.8333, 1.0, 0.4455], ["Ga", 0.6667, 0.1667, 0.4455], ["Ga", 0.8333, 0.5, 0.4455], ["Ga", 0.0, 0.8333, 0.4455], ["Ga", 1.0, 0.3333, 0.4455], ["N", 0.0, 0.5, 0.4314], ["N", 0.1667, 0.8333, 0.4314], ["N", 0.0, 0.0, 0.4314], ["N", 0.1667, 0.3333, 0.4314], ["N", 0.3333, 0.6667, 0.4314], ["N", 0.3333, 0.1667, 0.4314], ["N", 0.5, 0.5, 0.4314], ["N", 0.6667, 0.8333, 0.4314], ["N", 0.5, 0.0, 0.4314], ["N", 0.6667, 0.3333, 0.4314], ["N", 0.8333, 0.6667, 0.4314], ["N", 0.8333, 0.1667, 0.4314], ["Ga", 0.0, 0.5, 0.3884], ["Ga", 0.1667, 0.8333, 0.3884], ["Ga", 0.0, 0.0, 0.3884], ["Ga", 0.1667, 0.3333, 0.3884], ["Ga", 0.3333, 0.6667, 0.3884], ["Ga", 0.3333, 0.1667, 0.3884], ["Ga", 0.5, 0.5, 0.3884], ["Ga", 0.6667, 0.8333, 0.3884], ["Ga", 0.5, 0.0, 0.3884], ["Ga", 0.6667, 0.3333, 0.3884], ["Ga", 0.8333, 0.6667, 0.3884], ["Ga", 0.8333, 0.1667, 0.3884], ["N", 0.1667, 0.6667, 0.3743], ["N", 0.3333, 1.0, 0.3743], ["N", 0.1667, 0.1667, 0.3743], ["N", 0.3333, 0.5, 0.3743], ["N", 0.5, 0.8333, 0.3743], ["N", 0.5, 0.3333, 0.3743], ["N", 0.6667, 0.6667, 0.3743], ["N", 0.8333, 1.0, 0.3743], ["N", 0.6667, 0.1667, 0.3743], ["N", 0.8333, 0.5, 0.3743], ["N", 0.0, 0.8333, 0.3743], ["N", 1.0, 0.3333, 0.3743], ["H", 0.3333, 1.0, 0.3519], ["H", 0.1667, 0.1667, 0.3519], ["H", 0.3333, 0.5, 0.3519], ["H", 0.5, 0.8333, 0.3519], ["H", 0.6667, 0.6667, 0.3519], ["H", 0.6667, 0.1667, 0.3519], ["H", 0.8333, 0.5, 0.3519], ["H", 0.0, 0.8333, 0.3519], ["H", 1.0, 0.3333, 0.3519], ["Ga", 0.998, 0.5034, 0.0002], ["Ga", 0.166, 0.8354, 0.9993], ["Ga", 0.9979, 0.9972, 0.0009], ["Ga", 0.1651, 0.3363, 0.9993], ["Ga", 0.3317, 0.6679, 0.0054], ["Ga", 0.3318, 0.1676, 0.9982], ["Ga", 0.4971, 0.4975, 0.0005], ["Ga", 0.6647, 0.8297, 0.0025], ["Ga", 0.4943, 0.002, 0.9985], ["Ga", 0.6722, 0.339, 0.9973], ["Ga", 0.8346, 0.6659, 0.0013], ["Ga", 0.8217, 0.1583, 0.9963], ["N", 0.1631, 0.6692, 0.0154], ["N", 0.3309, 0.0029, 0.0138], ["N", 0.1643, 0.1684, 0.0128], ["N", 0.3307, 0.4967, 0.0159], ["N", 0.5016, 0.8389, 0.0146], ["N", 0.5009, 0.3316, 0.0129], ["N", 0.6648, 0.6624, 0.0146], ["N", 0.8316, 0.0015, 0.0137], ["N", 0.6648, 0.1668, 0.0123], ["N", 0.8346, 0.501, 0.0155], ["N", 0.9999, 0.8345, 0.0152], ["N", 0.9927, 0.3285, 0.0112], ["Ga", 0.1648, 0.6674, 0.0576], ["Ga", 0.333, 0.0005, 0.0565], ["Ga", 0.167, 0.1672, 0.0564], ["Ga", 0.3331, 0.4986, 0.0579], ["Ga", 0.5008, 0.8356, 0.0574], ["Ga", 0.5007, 0.3327, 0.0561], ["Ga", 0.6665, 0.6653, 0.0573], ["Ga", 0.8337, 0.0015, 0.0569], ["Ga", 0.6669, 0.1671, 0.0557], ["Ga", 0.8332, 0.4998, 0.0573], ["Ga", 0.0003, 0.8332, 0.0573], ["Ga", 0.9984, 0.3321, 0.0558], ["N", 0.0, 0.5, 0.0712], ["N", 0.1667, 0.8333, 0.0712], ["N", 0.0, 0.0, 0.0712], ["N", 0.1667, 0.3333, 0.0712], ["N", 0.3333, 0.6667, 0.0712], ["N", 0.3333, 0.1667, 0.0712], ["N", 0.5, 0.5, 0.0712], ["N", 0.6667, 0.8333, 0.0712], ["N", 0.5, 0.0, 0.0712], ["N", 0.6667, 0.3333, 0.0712], ["N", 0.8333, 0.6667, 0.0712], ["N", 0.8333, 0.1667, 0.0712], ["Ga", 0.0, 0.5, 0.1142], ["Ga", 0.1667, 0.8333, 0.1142], ["Ga", 0.0, 0.0, 0.1142], ["Ga", 0.1667, 0.3333, 0.1142], ["Ga", 0.3333, 0.6667, 0.1142], ["Ga", 0.3333, 0.1667, 0.1142], ["Ga", 0.5, 0.5, 0.1142], ["Ga", 0.6667, 0.8333, 0.1142], ["Ga", 0.5, 0.0, 0.1142], ["Ga", 0.6667, 0.3333, 0.1142], ["Ga", 0.8333, 0.6667, 0.1142], ["Ga", 0.8333, 0.1667, 0.1142], ["N", 0.1667, 0.6667, 0.1283], ["N", 0.3333, 1.0, 0.1283], ["N", 0.1667, 0.1667, 0.1283], ["N", 0.3333, 0.5, 0.1283], ["N", 0.5, 0.8333, 0.1283], ["N", 0.5, 0.3333, 0.1283], ["N", 0.6667, 0.6667, 0.1283], ["N", 0.8333, 1.0, 0.1283], ["N", 0.6667, 0.1667, 0.1283], ["N", 0.8333, 0.5, 0.1283], ["N", 0.0, 0.8333, 0.1283], ["N", 1.0, 0.3333, 0.1283], ["Ga", 0.1667, 0.6667, 0.1713], ["Ga", 0.3333, 1.0, 0.1713], ["Ga", 0.1667, 0.1667, 0.1713], ["Ga", 0.3333, 0.5, 0.1713], ["Ga", 0.5, 0.8333, 0.1713], ["Ga", 0.5, 0.3333, 0.1713], ["Ga", 0.6667, 0.6667, 0.1713], ["Ga", 0.8333, 1.0, 0.1713], ["Ga", 0.6667, 0.1667, 0.1713], ["Ga", 0.8333, 0.5, 0.1713], ["Ga", 0.0, 0.8333, 0.1713], ["Ga", 1.0, 0.3333, 0.1713], ["N", 0.0, 0.5, 0.1853], ["N", 0.1667, 0.8333, 0.1853], ["N", 0.0, 0.0, 0.1853], ["N", 0.1667, 0.3333, 0.1853], ["N", 0.3333, 0.6667, 0.1853], ["N", 0.3333, 0.1667, 0.1853], ["N", 0.5, 0.5, 0.1853], ["N", 0.6667, 0.8333, 0.1853], ["N", 0.5, 0.0, 0.1853], ["N", 0.6667, 0.3333, 0.1853], ["N", 0.8333, 0.6667, 0.1853], ["N", 0.8333, 0.1667, 0.1853], ["Ga", 0.0, 0.5, 0.2284], ["Ga", 0.1667, 0.8333, 0.2284], ["Ga", 0.0, 0.0, 0.2284], ["Ga", 0.1667, 0.3333, 0.2284], ["Ga", 0.3333, 0.6667, 0.2284], ["Ga", 0.3333, 0.1667, 0.2284], ["Ga", 0.5, 0.5, 0.2284], ["Ga", 0.6667, 0.8333, 0.2284], ["Ga", 0.5, 0.0, 0.2284], ["Ga", 0.6667, 0.3333, 0.2284], ["Ga", 0.8333, 0.6667, 0.2284], ["Ga", 0.8333, 0.1667, 0.2284], ["N", 0.1667, 0.6667, 0.2424], ["N", 0.3333, 1.0, 0.2424], ["N", 0.1667, 0.1667, 0.2424], ["N", 0.3333, 0.5, 0.2424], ["N", 0.5, 0.8333, 0.2424], ["N", 0.5, 0.3333, 0.2424], ["N", 0.6667, 0.6667, 0.2424], ["N", 0.8333, 1.0, 0.2424], ["N", 0.6667, 0.1667, 0.2424], ["N", 0.8333, 0.5, 0.2424], ["N", 0.0, 0.8333, 0.2424], ["N", 1.0, 0.3333, 0.2424], ["H", 0.3333, 1.0, 0.2649], ["H", 0.1667, 0.1667, 0.2649], ["H", 0.3333, 0.5, 0.2649], ["H", 0.5, 0.8333, 0.2649], ["H", 0.6667, 0.6667, 0.2649], ["H", 0.6667, 0.1667, 0.2649], ["H", 0.8333, 0.5, 0.2649], ["H", 0.0, 0.8333, 0.2649], ["H", 1.0, 0.3333, 0.2649], ["Tm", 0.3176, 0.0266, 0.9265], ["Al", 0.1551, 0.3352, 0.7281], ["O", 0.9938, 0.2423, 0.8102], ["Tm", 0.4605, 0.603, 0.6885], ["O", 0.7342, 0.7532, 0.7541], ["O", 0.8192, 0.1893, 0.6571], ["Al", 0.0213, 0.3702, 0.7852], ["Al", 0.6362, 0.9734, 0.7143], ["O", 0.9029, 0.0474, 0.8538], ["O", 0.8709, 0.669, 0.9618], ["O", 0.4611, 0.7552, 0.7804], ["O", 0.3151, 0.0723, 0.8013], ["O", 0.2393, 0.8507, 0.656], ["Tm", 0.4188, 0.0825, 0.8445], ["Al", 0.3562, 0.4048, 0.8234], ["O", 0.3232, 0.6576, 0.9663], ["Al", 0.529, 0.1638, 0.7284], ["Al", 0.0029, 0.831, 0.9431], ["O", 0.6698, 0.8102, 0.9622], ["O", 0.2646, 0.8487, 0.895], ["O", 0.8601, 0.4641, 0.7078], ["Al", 0.8645, 0.5162, 0.9411], ["Al", 0.7821, 0.657, 0.7288], ["O", 0.2464, 0.8435, 0.7625], ["O", 0.3176, 0.1876, 0.9574], ["O", 0.7015, 0.1786, 0.7108], ["O", 0.0378, 0.5271, 0.8002], ["O", 0.3124, 0.1073, 0.8798], ["O", 0.1849, 0.3684, 0.9572], ["O", 0.2141, 0.2604, 0.753], ["O", 0.7885, 0.9968, 0.6952], ["O", 0.363, 0.3525, 0.9058], ["O", 0.4871, 0.4528, 0.6571], ["O", 0.9394, 0.9871, 0.6555], ["Al", 0.555, 0.6818, 0.8612], ["O", 0.6155, 0.8198, 0.8359], ["Al", 0.8788, 0.5273, 0.6724], ["O", 0.5133, 0.0586, 0.6554], ["O", 0.6412, 0.5425, 0.7062], ["O", 0.4702, 0.4901, 0.96], ["Al", 0.946, 0.1468, 0.6794], ["O", 0.3922, 0.6894, 0.8649], ["Al", 0.8132, 0.9468, 0.9439], ["O", 0.3292, 0.6435, 0.6568], ["Al", 0.8708, 0.325, 0.7236], ["O", 0.0957, 0.9412, 0.9119], ["O", 0.5887, 0.2469, 0.8151], ["Tm", 0.4891, 0.6769, 0.9384], ["Al", 0.3222, 0.5749, 0.7723], ["O", 0.5201, 0.8712, 0.9155], ["O", 0.2898, 0.5098, 0.8085], ["O", 0.2227, 0.6973, 0.7079], ["O", 0.6507, 0.7679, 0.6587], ["O", 0.0575, 0.6353, 0.8662], ["Al", 0.7657, 0.68, 0.8997], ["O", 0.0787, 0.1631, 0.8906], ["O", 0.8289, 0.8733, 0.9097], ["Al", 0.18, 0.9255, 0.7834], ["Al", 0.8945, 0.814, 0.7751], ["Al", 0.7841, 0.9601, 0.826], ["O", 0.0119, 0.8634, 0.8608], ["O", 0.2912, 0.3884, 0.6998], ["Al", 0.8821, 0.7505, 0.8348], ["O", 0.8989, 0.8146, 0.7071], ["O", 0.2244, 0.2684, 0.8441], ["Al", 0.1779, 0.5281, 0.9467], ["Al", 0.0686, 0.9659, 0.719], ["O", 0.1524, 0.4595, 0.7556], ["Al", 0.3268, 0.3414, 0.9442], ["Al", 0.0413, 0.233, 0.8475], ["Al", 0.6946, 0.3318, 0.8948], ["O", 0.7957, 0.3606, 0.8596], ["O", 0.7264, 0.3727, 0.9597], ["Al", 0.5827, 0.4048, 0.6807], ["O", 0.8771, 0.6426, 0.7594], ["Al", 0.224, 0.235, 0.6776], ["O", 0.0714, 0.4018, 0.8606], ["Al", 0.6684, 0.1969, 0.672], ["Al", 0.5253, 0.4515, 0.8861], ["Al", 0.0835, 0.7905, 0.8868], ["Al", 0.3907, 0.3678, 0.7572], ["Al", 0.2039, 0.6834, 0.6709], ["O", 0.5645, 0.1315, 0.7648], ["O", 0.709, 0.3706, 0.6574], ["O", 0.3797, 0.8789, 0.8292], ["O", 0.4571, 0.9823, 0.7128], ["Al", 0.6066, 0.0448, 0.9323], ["O", 0.5429, 0.7843, 0.7155], ["O", 0.8757, 0.4159, 0.9106], ["O", 0.7701, 0.0814, 0.9516], ["O", 0.2951, 0.141, 0.6576], ["Al", 0.9408, 0.6061, 0.7924], ["O", 0.4799, 0.0217, 0.9587], ["Al", 0.9796, 0.9809, 0.8849], ["O", 0.0539, 0.9417, 0.758], ["O", 0.9332, 0.6902, 0.9119], ["Al", 0.4742, 0.2136, 0.7854], ["O", 0.8446, 0.8559, 0.8085], ["O", 0.4715, 0.2704, 0.7471], ["O", 0.5732, 0.6341, 0.8993], ["O", 0.8443, 0.6525, 0.6578], ["O", 0.4775, 0.5026, 0.8509], ["O", 0.1096, 0.2636, 0.6549], ["O", 0.0346, 0.5522, 0.656], ["O", 0.8067, 0.5628, 0.8196], ["Al", 0.8107, 0.8598, 0.6787], ["Tm", 0.2057, 0.611, 0.8388], ["Al", 0.3506, 0.0255, 0.6765], ["O", 0.4389, 0.5483, 0.7499], ["Al", 0.3588, 0.7617, 0.8962], ["O", 0.5606, 0.3305, 0.8658], ["O", 0.6818, 0.4879, 0.9069], ["O", 0.5132, 0.2282, 0.6925], ["O", 0.0241, 0.5243, 0.9592], ["O", 0.0268, 0.7875, 0.8031], ["Al", 0.7101, 0.1166, 0.7741], ["Al", 0.5134, 0.8657, 0.8131], ["Al", 0.5887, 0.7773, 0.7527], ["O", 0.6831, 0.9749, 0.7515], ["O", 0.4341, 0.3597, 0.7948], ["O", 0.7452, 0.6967, 0.8611], ["O", 0.9935, 0.2855, 0.7088], ["O", 0.8602, 0.2838, 0.7623], ["O", 0.9626, 0.9598, 0.9609], ["O", 0.5908, 0.1557, 0.9066], ["Al", 0.6905, 0.3942, 0.8364], ["O", 0.0857, 0.1159, 0.701], ["O", 0.2678, 0.5984, 0.9144], ["Al", 0.2818, 0.8527, 0.7262], ["Al", 0.2482, 0.2213, 0.8804], ["Al", 0.9606, 0.4551, 0.8762], ["O", 0.6842, 0.0267, 0.8073], ["O", 0.164, 0.8658, 0.9597], ["O", 0.2229, 0.9635, 0.7076]]}, "definitions": "The barrier for holes is the channel's valence edge less the insulator's, and that for electrons is the insulator's conduction edge less the channel's. By our own rule, the glass's valence edge passes over one filled level for every 20 anions, which in oxides usually puts it 0.2 to 0.7 eV under the highest, and with nitrogen can put it further. Its conduction edge passes over up to as many empty levels that are spread over fewer than ten atoms.", "run_times": ["r²SCAN and HSE06 on the channel's crystal in our DFT code (4 atoms): 11 s on 16 vCPUs (Intel Xeon).", "melt, quench and vibrations of the glass with PET-MAD, 6 runs (120 atoms): 2,430 to 3,063 s each on 4 vCPUs (AMD EPYC).", "r²SCAN relaxation of the glass in our DFT code, 6 runs (120 atoms): 122 to 1,299 s each on 16 vCPUs (AMD EPYC, Intel Xeon).", "levels of the glass in our DFT code, once with HSE06 and twice with dielectric-dependent PBE0, 6 runs (120 atoms): 154 to 300 s each on 16 vCPUs (AMD EPYC, Intel Xeon).", "melt and quench of the insulator on the channel with PET-MAD, 10 runs (302 atoms): 809 to 3,175 s each on 16 vCPUs (AMD EPYC, Intel Xeon).", "r²SCAN relaxation of the stack in our DFT code, 10 runs (392 atoms): 352 to 1,225 s each on 16 vCPUs (AMD EPYC, Intel Xeon)."]}